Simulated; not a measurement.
{"formula": "Cs2CoSe2", "space_group": "Ibam", "property": "electric field gradients and quadrupole couplings", "method": {"name": "r²SCAN+rVV10", "program": "dft", "known_error": "In our tests on 74 crystals, none a known magnet or with a U, 83 quadrupole couplings lay typically 10% from the measured ones, but small ones can be far off, and in four salts with nearly degenerate d orbitals Fe's Mössbauer splittings were mostly 1.6 to 3 times too large."}, "notes": ["The gradients are for atoms at rest. Vzz is the tensor's principal value of largest size. A coupling is the size of eQVzz/h, for the isotope's tabulated quadrupole moment Q (Stone, IAEA, INDC(NDS)-0833, 2021).", "The gradients are those of the magnetic state, whose order, uneven filling of the orbitals or slight distortion can give a site a gradient or an asymmetry that the structure's symmetry forbids. Where it makes a site's atoms differ, the largest is given. An NQR line leaves out the hyperfine field of that order, which would split it.", "The remaining notes are on the crystal's structure and ground state.", "Without a U, the gap in r²SCAN+rVV10 of a compound with moments on an open d shell can be several times too narrow.", "r²SCAN+rVV10 can choose the wrong magnetic order, or give one to a crystal that really has none."], "values": {"sites": {"Cs": {"Vzz_1e21_V_per_m2": -5.17, "asymmetry": 0.44, "isotope": "133Cs", "quadrupole_coupling_size_MHz": 0.428, "highest_NQR_line_MHz": 0.09}, "Co": {"Vzz_1e21_V_per_m2": -2.04, "asymmetry": 0.68, "Vzz_axis": "along c", "isotope": "59Co", "quadrupole_coupling_size_MHz": 20.7, "highest_NQR_line_MHz": 4.23}, "Se": {"Vzz_1e21_V_per_m2": -8.69, "asymmetry": 0.05}}}, "structure": {"cell": {"a": 7.385, "b": 14.222, "c": 6.523}, "sites": [["Cs", "8j", 0.1642, 0.3513, 0], ["Co", "4a", 0, 0, 0.25], ["Se", "8j", 0.1698, 0.0936, 0]], "relaxed_in": "r²SCAN+rVV10", "starting_structure": "a calculated one from the Materials Project"}, "ground_state": {"method": "r²SCAN+rVV10", "program": "dft", "energy_above_hull_meV_per_atom": 0, "magnetic_order": "antiferromagnetic"}, "notes_on_the_results": {"notes": ["By Löwdin's projections, Co's d orbitals hold 7.51 electrons, and dxy + dx²−y² − (dxz + dyz)/2 − dz² is −0.03, with z along the axis of Vzz. These counts move charge from anions to cations, so they compare only between sites with like neighbours, and to about 0.03 electron. A positive imbalance makes Vzz more positive, but uneven p orbitals, which aren't counted, often outweigh it."]}, "run_times": {"this_property": ["r²SCAN+rVV10 single point with electric field gradients (20 atoms, 60 k-points, spin-polarised): 33 s on 16 vCPUs (AMD EPYC).", "r²SCAN+rVV10 single point (20 atoms, 60 k-points, spin-polarised): 47 s on 16 vCPUs (AMD EPYC).", "Together these used 21 vCPU-minutes."]}}